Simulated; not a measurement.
{"formula": "NdTa7O19", "space_group": "P-6c2", "property": "piezoelectric response", "method": {"name": "r²SCAN, from the Berry phases and stresses of strained cells, the Born charges and the vibrations at Γ, at 0 K", "program": "our DFT code", "known_error": "In our tests of r²SCAN on three crystals like wurtzite, d₃₃ was 2 to 20% from the measured one, and a soft crystal's coefficients, or those whose electrons' and atoms' parts largely cancel, can be much further off; none of those tests used our PAW files with 4f in the core."}, "notes": ["The coefficients are the independent ones of one domain, in Voigt's notation, with x along a and y in the plane of a and b. e is for a held strain, and d for a free crystal. Both change sign in the inverted crystal.", "The values leave out spin–orbit coupling.", "The remaining notes are on the crystal's structure and ground state.", "Nd is calculated as trivalent, with its 4f electrons held in the core, so their moment and levels are left out. Its PAW file is pslibrary's, regenerated with an added f projector that was set by agreement with VASP.", "The gap in r²SCAN is usually too narrow, but the 4f levels that are left out, above all Pr's and Tb's, can really lie inside a wide gap, and make the real one narrower still.", "With spin–orbit coupling a gap in r²SCAN is usually too narrow, so it needn't be nearer the real one than the gap without.", "The ground state's values with spin–orbit coupling are our DFT code's without it, plus the changes that VASP finds in r²SCAN, since our DFT code can't add it with our PAW files that hold 4f electrons in the core."], "caution": "Some of these results are doubtful; see the notes after them.", "values": {"largest_longitudinal_e_C_per_m2": 0.05, "largest_longitudinal_d_pC_per_N": 2.6, "largest_shear_d_pC_per_N": 5.1, "size_of_hydrostatic_d_pC_per_N": 0.0, "largest_longitudinal_g_mV_m_per_N": 8.9, "largest_thickness_coupling_k2_percent": 0.0, "largest_shear_thickness_coupling_k2_percent": 0.1, "largest_clamped_film_e31f_C_per_m2": 0.09, "largest_harvesting_figure_GPa": 0.03, "e_C_per_m2": {"e22": 0.05}, "d_pC_per_N": {"d22": 2.6}, "elastic_constants_GPa": {"C11": 258, "C12": 240, "C13": 103, "C33": 417, "C44": 80.8}}, "structure": {"cell": {"a": 6.232, "c": 19.981}, "sites": [["Nd", "2a", 0, 0, 0], ["Ta", "2c", "1/3", "2/3", 0], ["Ta", "12l", 0.0266, 0.3345, 0.1561], ["O", "4g", 0, 0, 0.1319], ["O", "4h", "1/3", "2/3", 0.1677], ["O", "6k", 0.0431, 0.2896, 0.25], ["O", "12l", 0.0976, 0.3855, 0.057], ["O", "12l", 0.4205, 0.0874, 0.6536]], "relaxed_in": "r²SCAN", "starting_structure": "a measured one from the Crystallography Open Database"}, "ground_state": {"method": "r²SCAN", "program": "our DFT code", "energy_above_hull_meV_per_atom": 0, "magnetic_order_without_4f_moments": "none"}, "notes_on_the_results": {"notes": ["The longitudinal e is largest in size along the lattice's [1 −1 0], at +0.05 C/m². Of that, 0.00 comes from the electrons with the atoms held, and +0.05 from the atoms' shifts.", "A plate's most nearly longitudinal thickness vibration has a coupling k² of under 0.1%, however the plate is cut. A shear thickness vibration's k² is up to 0.1%, with the normal along a. Its motion is along (x, y, z) = (0.00, 1.00, 0.00), with an e of 0.05 C/m² in size and a stiffness at zero field of 9.1 GPa. The static permittivity along that normal is 32.4.", "In a film that its substrate holds in the plane, the transverse coefficient e₃₁,f, which is the charge on its faces for a stretch in the plane, is up to 0.09 C/m² in size, with the film's normal along (x, y, z) = (0.21, 0.94, 0.27). With that normal, e₃₁,f is −0.09 C/m² for a stretch along (x, y, z) = (0.90, −0.08, −0.44), against +0.01 for one across that. Of the −0.09, 0.00 comes from the electrons with the atoms held, and −0.09 from the atoms' shifts, to which the vibration at 160 cm⁻¹ (59% Ta and 41% O, by kinetic energy) gives −0.97. The harvesting figure e₃₁,f²/ε is under 0.1 GPa.", "In size, the largest longitudinal d is 2.6 pC/N, along the lattice's [1 −1 0]. The largest voltage coefficient g of a plate with electrodes on its faces, which is d over the free crystal's permittivity, both along its normal, is 8.9 mV m/N, along the lattice's [1 −1 0]. The largest shear coefficient of any cut is 5.1 pC/N in size, with the field along a, and the shear in a plane that contains the field. The crystal isn't polar, so an equal pressure on all sides gives no polarisation.", "No total e here reaches 0.1 C/m², and two programs' values can differ by 0.02 C/m², so e and the figures that follow from it are rough.", "The remaining notes are on the crystal's structure and ground state.", "Learned potentials relaxed some other structures of this formula and put them higher, and DFT didn't calculate them, so one may still be lower.", "The ground state's band edges weren't searched for again with spin–orbit coupling, so its gap with that may be too wide."]}, "run_times": {"this_property": ["Our DFT code, r²SCAN DFPT Γ-point phonons, permittivity and Born charges with their ground state (54 atoms, 32 k-points, 32-point k-mesh for the field's response in a reduced basis): 2.2 h on 16 vCPUs (Intel Xeon).", "Our DFT code, r²SCAN single point with Berry-phase polarisation, 3 runs (54 atoms, 32 k-points): 84 to 86 s each on 4 vCPUs (Intel Xeon), summing to 4.3 min.", "Our DFT code, r²SCAN single point with Berry-phase polarisation, 2 runs (54 atoms, 32 k-points): 48 to 60 s each on 16 vCPUs (Intel Xeon).", "Together these used 37 vCPU-hours."]}}